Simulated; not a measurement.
{"formula": "K2Co(CO3)2·4H2O", "space_group": "P2_1/c", "property": "refractive index and optical absorption", "method": {"name": "r²SCAN+U+rVV10 by independent particles, moved to HSE06's gap, without excitons, local fields, phonons or spin–orbit coupling", "program": "dft", "known_error": "We have no test on magnets, and in our tests on 54 other crystals with direct gaps over 1.2 eV, it missed the refractive index measured below the gap by 3% on average."}, "notes": ["In a magnet one shift for all transitions is crude, and those within an ion's own shell, which colour many such crystals, are missing.", "The onsets share the error of HSE06's gap. In our tests on 44 magnetic insulators of 3d metals, HSE06 missed the measured gap, mostly an edge of absorption, by 0.7 eV on average, and was usually too wide.", "Coordinates of k are in the reciprocal axes of the conventional cell.", "The remaining notes are on the crystal's structure and ground state.", "In our tests on oxides, the gap in r²SCAN with a U missed measured ones by 0.5 eV on average, and was about as often too wide as too narrow.", "r²SCAN+U+rVV10 can choose the wrong magnetic order, or give one to a crystal that really has none."], "caution": "Some of these results are doubtful; see the notes after them.", "values": {"refractive_index_at_long_wavelengths": 1.56, "electronic_permittivity": 2.42, "refractive_index_at_589_nm": 1.57, "refractive_index_at_589_nm_by_polarisation": {"nearly perpendicular to the bc plane": 1.54, "along b": 1.57, "at 5° from c": 1.6}, "birefringence_at_long_wavelengths": 0.059, "birefringence_at_589_nm": 0.062, "abbe_number": 65, "onset_of_direct_absorption_at_1_per_μm_eV": 5.5, "onset_above_band_gap_eV": 0.51, "onset_of_direct_absorption_at_10_per_μm_eV": 6.52, "direct_absorption_at_589_nm_per_μm": 0, "efficiency_of_an_ideal_solar_cell_0.5_μm_thick_by_direct_absorption_percent": 0.0}, "structure": {"cell": {"a": 6.674, "b": 6.151, "c": 12.075, "beta": 112.79}, "sites": [["K", "4e", 0.228, 0.1384, 0.3159], ["Co", "2a", 0, 0, 0], ["H", "4e", 0.1968, 0.6582, 0.3625], ["H", "4e", 0.2104, 0.6956, 0.9773], ["H", "4e", 0.3112, 0.1829, 0.574], ["H", "4e", 0.4315, 0.094, 0.1087], ["C", "4e", 0.2593, 0.6436, 0.1759], ["O", "4e", 0.1084, 0.727, 0.4033], ["O", "4e", 0.1235, 0.6975, 0.6508], ["O", "4e", 0.3009, 0.1619, 0.0487], ["O", "4e", 0.3169, 0.5484, 0.2782], ["O", "4e", 0.337, 0.5781, 0.0988]], "relaxed_in": "r²SCAN+U+rVV10 (U = 2.3 eV on Co)", "starting_structure": "a measured one from the Crystallography Open Database"}, "ground_state": {"method": "r²SCAN+U+rVV10", "program": "dft", "energy_above_hull_meV_per_atom": 0, "magnetic_order": "ferromagnetic", "kind_of_order_is_decided_in_this_method": false}, "notes_on_the_results": {"notes": ["Every transition is moved up by 1.11 eV, which makes the least direct gap 5.00 eV, as in HSE06. That is also its band gap.", "The transition across r²SCAN+U+rVV10's least direct gap, at the zone-boundary point k = (0.5, 0, 0), is forbidden or nearly so: its Kane energy 2|p|²/m is under 0.01 eV. No transition at that point up to 3.0 eV higher has a mean Kane energy of 1 eV.", "Direct absorption that is under 1 per μm, but can still matter in a thick piece, begins at the least direct gap of 5.00 eV.", "Some polarisation reaches 1 per μm at 5.48 eV, but from 5.58 to 6.43 eV none does, and only at 6.55 eV do they all. The first polarisation lies at 53° from a and the last at 16° from a, 69° apart. In between, the strongest absorption falls back to 0.00 per μm, at 5.92 eV.", "Up to 12 eV, the mean ε₂, smoothed, has peaks of 0.41 at 6.6 eV and 4.8 at 9.0 eV.", "A weaker band lies below the main absorption, and the onset at 1 per μm may be either's.", "The remaining notes are on the crystal's structure and ground state.", "The magnetic order is undecided, since the lowest states are too close to rank with confidence."]}, "run_times": {"this_property": ["HSE06 single point with band energies (46 atoms, 12 k-points, bands at 6 k-points, spin-polarised): 92 s on 16 vCPUs (AMD EPYC).", "r²SCAN+U+rVV10 single point with independent-particle optics, 2 runs (46 atoms, 90 k-points, spin-polarised): 2.2 min (1 k-point for the optics, 80 empty bands) and 35 min (121 empty bands) on 16 vCPUs (AMD EPYC).", "Together these used 10 vCPU-hours."]}}